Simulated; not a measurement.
{"formula": "Cs2Po", "space_group": "Fm-3m", "property": "phonon spectrum", "method": {"name": "harmonic phonons by finite displacements in r²SCAN+rVV10", "program": "The DFT code for the forces and phonopy 4.13 for the interpolation, with our own scripts for the force constants and sums", "known_error": "In our tests of r²SCAN on insulators without moments, the highest optical frequency at Γ, without any longitudinal shift, was typically 1.3% from the measured one (91 crystals) and the entropy at 298 K 1.2% (62), with nine in ten within about 6 and 4%, but one soft polar mode was 30% too low."}, "notes": ["The force constants are from frozen waves at 8 distinct wavevectors, on a superlattice that is at least 25 Å across.", "The LO–TO splitting is from Born charges and ε∞ found by perturbation theory with r²SCAN.", "The optical frequencies at Γ are without the shift of the longitudinal modes.", "The sums over the modes are given whether or not the crystal survives to each temperature, and leave out anharmonicity and thermal expansion.", "An instability between the calculated wavevectors could be missed, as could a weak one to a uniform strain.", "The Debye temperature is that of a Debye spectrum with the same mean frequency, and can lie far from the usual one, which rests on the sound waves.", "The dispersion's lines are in the reciprocal axes of the conventional cell, and run from Γ up to the wave that doubles the primitive cell. A point with * is interpolated, which is least sure for the lowest branches, and can make a real mode imaginary. At ζ = 0 the longitudinal modes have their shift for that direction.", "The vibrations are calculated without spin–orbit coupling, which can shift them with such heavy atoms.", "The remaining notes are on the crystal's structure and ground state.", "Nearly all the compounds of Po from which the hull is built are copies of like elements' compounds, so a missing competing phase is likelier than usual.", "Without spin–orbit coupling, the gap in r²SCAN+rVV10 of a compound of Pb, Bi or Po can be far wider than the real one, as it is in PbTe and Bi₂Te₃.", "With spin–orbit coupling a gap in r²SCAN+rVV10 is usually too narrow, so it needn't be nearer the real one than the gap without."], "caution": "The crystal's structure or ground state is in some doubt; see the notes after the results.", "values": {"has_imaginary_modes": false, "highest_frequency_cm-1": 82, "optical_frequencies_at_gamma_cm-1": [53, 53, 53, 64, 64, 64], "highest_longitudinal_frequency_at_gamma_cm-1": 82, "frequencies_at_zone_boundary_cm-1": {"L": [19, 19, 50, 50, 52, 57, 58, 65, 65], "X": [29, 29, 38, 42, 42, 59, 65, 67, 67]}, "dispersion_cm-1": {"(ζ, 0, 0)": {"ζ = 0": [0, 0, 0, 53, 53, 53, 64, 64, 82], "ζ = 1/4*": [8, 8, 18, 51, 52, 52, 65, 65, 80], "ζ = 1/2": [16, 16, 34, 47, 50, 50, 65, 65, 77], "ζ = 3/4*": [24, 24, 41, 45, 45, 49, 67, 67, 71], "ζ = 1": [29, 29, 38, 42, 42, 59, 65, 67, 67]}, "(ζ, ζ, 0)": {"ζ = 0": [0, 0, 0, 53, 53, 53, 64, 64, 82], "ζ = 1/4*": [12, 12, 23, 50, 52, 54, 65, 65, 78], "ζ = 1/2": [21, 28, 41, 45, 48, 57, 62, 66, 69], "ζ = 3/4*": [27, 38, 41, 41, 44, 59, 60, 67, 67], "ζ = 1": [29, 29, 38, 42, 42, 59, 65, 67, 67]}, "(ζ, ζ, ζ)": {"ζ = 0": [0, 0, 0, 53, 53, 53, 64, 64, 82], "ζ = 1/8*": [7, 7, 15, 52, 52, 53, 64, 64, 80], "ζ = 1/4": [13, 13, 30, 51, 51, 53, 65, 65, 75], "ζ = 3/8*": [18, 18, 44, 50, 50, 52, 65, 65, 68], "ζ = 1/2": [19, 19, 50, 50, 52, 57, 58, 65, 65]}}, "density_of_states": {"bin_width_cm-1": 5, "percent_of_modes": [0, 1, 2, 4, 6, 6, 4, 4, 13, 13, 10, 5, 12, 17, 2, 1, 0]}, "mean_frequency_cm-1": 48, "mean_frequency_by_element_cm-1": {"Cs": 48, "Po": 48}, "debye_temperature_of_the_mean_frequency_K": 92, "widest_gap_cm-1": 0, "zero_point_energy_meV_per_atom": 9.0, "vibrational_free_energy_meV_per_atom": {"50 K": 4, "100 K": -11, "200 K": -59, "298 K": -118, "600 K": -347, "1000 K": -711}, "vibrational_entropy_J_per_K_mol_atoms": {"50 K": 20.9, "100 K": 36.6, "200 K": 53.5, "298 K": 63.4, "600 K": 80.8, "1000 K": 93.5}, "isochoric_heat_capacity_J_per_K_mol_atoms": {"50 K": 21.0, "100 K": 23.9, "200 K": 24.7, "298 K": 24.8, "600 K": 24.9, "1000 K": 24.9}, "isochoric_specific_heat_at_298_K_J_per_g_K": 0.157, "mean_on_site_force_constant_N_per_m": {"Cs": 20, "Po": 33}, "rms_displacement_along_one_axis_at_298_K_Å": {"Cs": 0.213, "Po": 0.2}, "rms_displacement_along_one_axis_at_0_K_Å": {"Cs": 0.056, "Po": 0.047}}, "structure": {"cell": {"a": 9.04}, "sites": [["Cs", "8c", 0.25, 0.25, 0.25], ["Po", "4a", 0, 0, 0]], "relaxed_in": "r²SCAN+rVV10", "starting_structure": "a guess, made by putting other elements into another crystal's structure, with its cell estimated from like compounds, by learned potentials and a fit to DFT's volumes"}, "ground_state": {"method": "r²SCAN+rVV10", "program": "dft", "energy_above_hull_meV_per_atom": 25, "magnetic_order": "none"}, "notes_on_the_results": {"notes": ["The zone's boundary is listed only where a wave doubles the cell. The softest mode there has 52% of its kinetic energy on Po and 48% on Cs, and moves the atoms mostly across the wavevector. Po moves furthest.", "The spectrum has no gap wider than 6 cm⁻¹.", "The remaining notes are on the crystal's structure and ground state.", "The crystal lies 25 meV per atom above another structure of this formula, one built by analogy with a form of Rb₂Te, in space group P6_3/mmc."]}, "run_times": {"this_property": ["r²SCAN+rVV10 single point, 3 runs (3 atoms, 256 k-points): 28 s to 3.5 min each on 4 vCPUs (Intel Xeon), summing to 7.3 min.", "r²SCAN+rVV10 single point, 12 runs: from 83 s (6 atoms, 128 k-points) to 4.0 min (12 atoms, 64 k-points) on 16 vCPUs (Intel Xeon), summing to 30 min.", "r²SCAN DFPT permittivity and Born charges with their ground state (3 atoms, 5×5×5 k-mesh, 6×6×6 k-mesh for the field's response in a reduced basis, 10×10×10 k-mesh for the sum of the electric susceptibility): 2.1 min on 4 vCPUs (Intel Xeon).", "phonopy, phonon spectrum and thermal properties from given force constants (3 atoms): 2 s on 4 vCPUs (Intel Xeon).", "phonopy, phonon density of states from given force constants (3 atoms): 3 s on 4 vCPUs (Intel Xeon).", "phonopy, phonon dispersion from given force constants (3 atoms): 2 s on 4 vCPUs (Intel Xeon).", "Together these used 8.8 vCPU-hours."]}}